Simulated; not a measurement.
{"formula": "Sr3W2O9", "space_group": "C2/c", "property": "surface energy and band edges", "of": {"face": "(1 1 0)", "termination": "Sr (out of SrO), with O at 0.27 Å, O (out of SrO2) at 0.36 Å, O at 0.72 Å, W at 1.45 Å, SrO (out of SrO2) at 1.87 Å, O (out of SrO) at 2.37 Å and 2 O at 2.71 Å beneath it as cut"}, "method": {"name": "r²SCAN on a slab", "program": "dft"}, "notes": ["The cut isn't flat, but goes round some atoms.", "The cut breaks 31.8 Sr–O (2.56 to 3.05 Å) and 2.7 W–O (2.18 Å) bonds per nm², for the two new faces together.", "The slab is bare and stoichiometric. A learned potential (PET-OMat) chose its cut and starting positions, from which r²SCAN relaxed it, with its middle held.", "The values leave out spin–orbit coupling.", "The remaining notes are on the crystal's structure and ground state.", "The measured crystal that matches it was made under high pressure, and may be only metastable at normal pressure.", "In a wide-gap oxide of Ti, V, Nb, Ta, Mo or W, the gap in r²SCAN is typically 0 to 15% below the measured edge of absorption, by our tests."], "caution": "Some of these results are doubtful; see the notes after them.", "structure": {"cell": {"a": 9.666, "b": 5.586, "c": 13.779, "beta": 103.15}, "sites": [["Sr", "4e", 0, 0.2403, 0.25], ["Sr", "8f", 0.1035, 0.2518, 0.5629], ["W", "8f", 0.1988, 0.2594, 0.844], ["O", "4e", 0, 0.7462, 0.25], ["O", "8f", 0.1163, 0.2059, 0.0906], ["O", "8f", 0.1203, 0.4832, 0.9125], ["O", "8f", 0.1579, 0.0071, 0.406], ["O", "8f", 0.2443, 0.4284, 0.2616]], "relaxed_in": "r²SCAN", "starting_structure": "a measured one from the Crystallography Open Database", "slab": {"atoms": 140, "thickness_A": 24.0, "surface_cell": {"a": 5.58, "b": 13.78, "gamma": 78.6}}}, "values": {"surface_energy_J_per_m2": null, "ionisation_energy_eV": null, "electron_affinity_eV": null}, "ground_state": {"method": "r²SCAN", "program": "dft", "energy_above_hull_meV_per_atom": 17, "magnetic_order": "none"}, "notes_on_the_results": {"notes": ["More than 3.5 Å below the face, neighbouring atoms move 1.9 Å against each other as the slab relaxes, so it may no longer be a piece of this crystal. So its figures are unreliable, and none is given as a value."], "on_the_method": {"known_error": "None applies, since it gives no value."}}, "run_times": {"this_property": ["The learned potential PET-OMat, first guess at the structure, which DFT may not use (28 atoms): 8 s on 4 vCPUs (AMD EPYC).", "The learned potential PET-OMat, screening and relaxations of candidate slabs, 4 runs (at most 128 atoms): from 59 s (1 face) to 13 min (16 faces) on 16 vCPUs (Intel Xeon), summing to 19 min.", "r²SCAN relaxation in a fixed cell, 10 runs (cell with vacuum): from 75 s (28 atoms, 9 k-points, 10 steps) to 48 min (140 atoms, 6 k-points, 22 steps) on 16 vCPUs (AMD EPYC), summing to 2.4 h.", "r²SCAN single point, 13 runs (cell with vacuum): from 9 s (28 atoms, 16 k-points) to 4.6 min (140 atoms, 8 k-points) on 16 vCPUs (AMD EPYC), summing to 26 min.", "r²SCAN single point, 4 runs (28 atoms): from 18 s (32 k-points) to 28 s (40 k-points) on 4 vCPUs (AMD EPYC), summing to 83 s.", "r²SCAN single point with band energies, 5 runs (cell with vacuum): from 58 s (56 atoms, 16 k-points, bands at 38 k-points) to 16 min (140 atoms, 8 k-points, bands at 22 k-points) on 16 vCPUs (AMD EPYC), summing to 54 min.", "r²SCAN single point with band energies, 2 runs (28 atoms, bands at 1 k-point): 12 s (15 k-points) and 18 s (30 k-points) on 4 vCPUs (AMD EPYC).", "HSE06 single point with band energies (28 atoms, 15 k-points, bands at 5 k-points): 3.3 min on 16 vCPUs (Intel Xeon).", "HSE06 single point (28 atoms, 9 k-points, cell with vacuum): 3.5 min on 16 vCPUs (AMD EPYC).", "HSE06 single point, 3 runs (3 k-points, cell with vacuum): from 13 min (84 atoms) to 2.5 h (112 atoms) on 32 vCPUs, summing to 3.4 h.", "Together these used 173 vCPU-hours.", "These runs were for 5 cuts of its faces together."]}}